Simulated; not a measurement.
{"property": "binding energies and charge levels of a defect pair", "host": "wurtzite GaN", "formula": "GaN", "space_group": "P6_3mc", "defect": "In on a site of Ga next to an interstitial F", "symbol": "In_Ga–F_i", "method": "The defects' values and the gaps are calculated by DFT, and not measured. The main ones are the hybrid HSE06's, with r²SCAN's beside them where those were obtained. The program is the DFT code, a plane-wave PAW code, at 420 eV, with one mean-value k-point in each supercell. In every functional the cell is held at r²SCAN's lattice, and the host's sites and the distances between them are r²SCAN's. At each charge r²SCAN relaxed many starts in the small cell (sites, bonds made or broken, spins and random moves), and the best of those in the main cell. HSE06 then relaxed the best few at the charges that might be stable, with further starts where a carrier might settle on one atom. Charged cells have Kumagai and Oba's correction (Phys. Rev. B 89, 195205), by our own code, with the static permittivity. Band edges are the perfect crystal's in the same functional, a hybrid's from a coarse mesh plus r²SCAN's change to a fine one, and they aren't shifted to the measured gap. As a check of the size, r²SCAN's lowest structures were relaxed again in the large cell. There is no spin–orbit coupling, dispersion term or vibrational energy. Each run's spin is collinear and fixed. Open shells with no net spin were tried only on dangling bonds in a covalent crystal, or where some moments had turned over by themselves. Holes on separate anions were mostly tried only with parallel spins, so their net spin is undecided.", "known_error": "Against 60 measured levels of pairs, most of them in Si and none a deep one in an oxide, this method's HSE06 missed by 0.09 eV on average and by at most 0.42, so close levels or spins may be in the wrong order, and 14 of the 60 came out metastable or at or beyond a band's edge. Against 18 measured binding energies HSE06 missed by 0.21 eV on average and by at most 0.74, nearly always binding too strongly. Other functionals' values weren't checked against measurements. Levels in wide-gap oxides and nitrides are probably less sure, since they move with the share of exact exchange. The large cell moved about 95% of r²SCAN's levels and bindings by 0.09 eV or less, though it tends to move a layered host's further. Searching 61 defects again, with three times the random moves, found a lower state in HSE06 for 5 of them, by 0.2 to 0.5 eV, and at 7 of 183 stable charges.", "definitions": "The two parts are nearest neighbours of their kinds of site, and an interstitial lies beside its partner or on an atom beside it. A binding energy is the separate parts' energy less the pair's, so it's positive where they attract. At a fixed charge the parts share it in the cheapest way that their counted states allow, which may leave a hole (h⁺) or an electron (e⁻) to the crystal. At a given Fermi level each has its own stable charge, and electrons come and go at that level. A neutral defect is the lowest of its neutral state and its charged ones with their carriers given to the crystal, at the band's edge or self-trapped. Each charge has the lowest sites, shape and spin that were found for it, so a level may join states on unlike sites. Levels are thermodynamic. Stable charges, structures and unlabelled values are HSE06's. A level at or just beyond an edge is of a localised state, and may lie inside the real gap, above all where HSE06's is too narrow. Another functional's values are for the same charges, from its own valence band, and may lie outside its own gap. They're left out where no such state was obtained in it, or its lowest isn't counted. A state isn't counted if a carrier has over 30% of its weight spread on the far half of the atoms, so shallow, hydrogen-like levels are missing, and such a donor or acceptor shows as charged across the gap. Nor is one in which the host breaks down at an extreme charge, by joining its anions with more holes than the parts bring or by further atoms leaving their sites, though most that have a milder charge's shape do count, as do most pairs with v_O at +2. Such states weren't searched in full. A state's energy is its cell's less the perfect cell's, with its electrons exchanged at the valence band's top and no reservoir for its atoms. Its nearest atoms are in Å from its middle. An atom's moment is the spin in its share of the cell, which can be a neighbour's dangling bond's. A small v is a vacancy.", "notes_with_values_in_HSE06_unless_they_name_another_method": ["Some of these results are doubtful; see the notes after them."], "band_gap_eV": {"HSE06": 3.2, "r2SCAN": 2.35}, "binding_energies": {"at_fixed_charge": [{"reaction": "In_Ga(0) + F_i(+1) → In_Ga–F_i(+1)", "doubt": "Undecided, since in HSE06 it would move by +0.4 eV with the rearranged states that aren't counted.", "binding_eV": {"HSE06": -0.1, "r2SCAN": -0.09, "r2SCAN_in_the_large_cell": -0.07}}, {"reaction": "In_Ga(0) + F_i(-1) → In_Ga–F_i(-1)", "binding_eV": {"HSE06": 0.24, "r2SCAN": 0.26, "r2SCAN_in_the_large_cell": 0.27}}], "by_fermi_level_in_HSE06": [{"fermi_level": "the valence band's top", "reaction": "In_Ga(0) + F_i(+1) → In_Ga–F_i(+1)", "doubt": "Undecided, since in HSE06 it would move by +0.4 eV with the rearranged states that aren't counted.", "binding_eV": {"HSE06": -0.1}}, {"fermi_level": "mid-gap", "reaction": "In_Ga(0) + F_i(-1) → In_Ga–F_i(-1)", "binding_eV": {"HSE06": 0.24}}, {"fermi_level": "the conduction band's bottom", "reaction": "In_Ga(0) + F_i(-1) → In_Ga–F_i(-1)", "binding_eV": {"HSE06": 0.24}}], "between_neutral_defects_in_HSE06": {"binding_eV": {"HSE06": 0.12}, "with_their_carriers_in_the_crystal": []}}, "stable_charges_in_HSE06": [1, -1], "charge_transition_levels": [{"transition": "(+1/-1)", "above_valence_band_eV": {"HSE06": 0.55, "r2SCAN": -0.07, "r2SCAN_in_the_large_cell": -0.07}, "below_conduction_band_in_HSE06_eV": 2.64}], "levels_of_metastable_charges_between": [{"transition": "(+1/0)", "above_valence_band_eV": {"HSE06": 0.56, "r2SCAN": -0.2, "r2SCAN_in_the_large_cell": -0.21}, "below_conduction_band_in_HSE06_eV": 2.64}, {"transition": "(0/-1)", "above_valence_band_eV": {"HSE06": 0.55, "r2SCAN": 0.05, "r2SCAN_in_the_large_cell": 0.06}, "below_conduction_band_in_HSE06_eV": 2.64}], "parts_alone": {"In_Ga": {"stable_charges_in_HSE06": [0], "charge_transition_levels": []}, "F_i": {"stable_charges_in_HSE06": [1, -1], "charge_transition_levels": [{"transition": "(+1/-1)", "above_valence_band_eV": {"HSE06": 0.73, "r2SCAN": 0.1, "r2SCAN_in_the_large_cell": 0.1}, "below_conduction_band_in_HSE06_eV": 2.47}], "levels_of_metastable_charges_between": [{"transition": "(+1/0)", "above_valence_band_eV": {"HSE06": 0.78, "r2SCAN": 0.05, "r2SCAN_in_the_large_cell": 0.05}, "below_conduction_band_in_HSE06_eV": 2.42}, {"transition": "(0/-1)", "above_valence_band_eV": {"HSE06": 0.67, "r2SCAN": 0.16, "r2SCAN_in_the_large_cell": 0.14}, "below_conduction_band_in_HSE06_eV": 2.52}]}}, "states": [{"method": "HSE06", "charge": 1, "stable_for_fermi_levels_eV": [0.0, 0.55], "net_spin_μB": 0, "structure": "One F lies between the sites, with 1 N at 1.46 Å and 1 Ga at 1.94 Å. One In lies on a 4-fold site of Ga, with 4 N at 2.08 to 2.13 Å. Those two atoms are 3.02 Å apart. Of the host's other atoms, these have drawn apart: Ga–N from 1.95 to 3.20 Å.", "energy_eV": {"HSE06": -2621.085}, "of_which_Kumagai_Oba_correction_eV": 0.271, "nearest_atoms": ["F 1.13 0.65 -0.77", "In -1.13 -0.65 0.77", "N 0.72 0.41 0.61", "Ga 0.54 0.31 -2.58", "N -1.04 -2.59 0.03", "N -2.77 0.39 0.03", "N -1.04 -0.60 2.87", "Ga 2.31 -0.69 0.93", "Ga 0.56 2.34 0.93", "N 2.18 -0.65 -2.63", "N 0.53 2.22 -2.63"], "next_state_found": {"method": "HSE06", "higher_by_eV": {"HSE06": 0.02}, "net_spin_μB": 0, "structure": "One F lies 0.91 Å from a 4-fold site of N, with 1 N at 1.49 Å, 1 Ga at 1.92 Å and 1 In at 2.34 Å. One In lies on a 4-fold site of Ga, with 4 N at 2.06 to 2.20 Å and 1 F at 2.34 Å. Those two atoms are 2.34 Å apart. Of the host's other atoms, these have drawn apart: Ga–N from 1.95 to 3.27 Å."}}, {"method": "HSE06", "charge": 0, "stable_for_fermi_levels_eV": null, "net_spin_μB": 1, "structure": "One F lies between the sites, with 3 Ga at 1.85 to 2.34 Å and 2 N at 2.19 to 2.41 Å. One In lies on a 4-fold site of Ga, with 4 N at 2.12 to 2.14 Å and 1 F at 2.47 Å. Those two atoms are 2.47 Å apart. Of the host's other atoms, these have drawn apart: N–Ga from 1.95 to 3.08 Å. Its largest moments, in μB, are 0.83 on N.", "energy_eV": {"HSE06": -2620.528}, "of_which_Kumagai_Oba_correction_eV": 0}, {"method": "HSE06", "charge": -1, "stable_for_fermi_levels_eV": [0.55, 3.2], "net_spin_μB": 0, "structure": "One F lies between the sites, with 5 Ga at 1.99 to 2.59 Å, 6 N at 2.32 to 2.45 Å and 1 In at 2.49 Å. One In lies on a 4-fold site of Ga, with 4 N at 2.12 to 2.13 Å and 1 F at 2.49 Å. Those two atoms are 2.49 Å apart.", "energy_eV": {"HSE06": -2619.975}, "of_which_Kumagai_Oba_correction_eV": 0.052, "nearest_atoms": ["F -0.77 -0.44 -0.87", "In 0.77 0.44 0.87", "Ga -0.82 1.37 -1.69", "Ga 0.78 -1.40 -1.69", "Ga -2.36 -1.36 -1.67", "N 2.51 1.45 0.22", "N 0.89 -1.60 0.29", "N -0.94 1.57 0.29", "N 0.79 0.46 3.00", "N -2.48 -1.43 0.34", "N 0.87 0.50 -2.37", "N -0.80 -2.37 -2.39", "N -2.45 0.49 -2.39", "Ga -0.81 -2.32 0.90", "Ga -2.42 0.47 0.90"], "next_state_found": {"method": "HSE06", "higher_by_eV": {"HSE06": 0.06}, "net_spin_μB": 0, "structure": "One In lies on a 4-fold site of Ga, with 1 F at 2.09 Å and 4 N at 2.10 to 2.18 Å. One F lies between the sites, with 3 Ga at 1.98 to 2.54 Å, 1 In at 2.09 Å and 6 N at 2.30 to 2.51 Å. Those two atoms are 2.09 Å apart."}}], "search": {"charges_tried": [-3, -2, -1, 0, 1, 2, 3], "r2SCAN_relaxations_in_the_small_cell": 339, "r2SCAN_relaxations_in_the_main_cell": 31, "HSE06_relaxations": 22}, "host_crystal": {"lattice": "relaxed in r²SCAN", "primitive_cell_Å": ["3.1830 0.0000 0.0000", "-1.5915 2.7566 0.0000", "0.0000 0.0000 5.1833"], "atoms_Å": ["Ga 0.0000 1.8377 0.0001", "Ga 1.5915 0.9189 2.5917", "N 0.0000 1.8377 1.9530", "N 1.5915 0.9189 4.5447"], "static_permittivity_in_r2SCAN_xx_yy_zz": [9.6, 9.6, 10.6], "supercells": {"small": {"atoms": 72, "nearest_image_Å": 9.9}, "main": {"atoms": 156, "nearest_image_Å": 12.6, "matrix": [[3, -1, 1], [-2, -3, 2], [1, -2, -2]], "k_point": [0.23, 0.27, 0.25]}, "large": {"atoms": 312, "nearest_image_Å": 16.4}}}, "notes_on_the_results": {"notes_with_values_in_HSE06_unless_they_name_another_method": ["In_Ga–F_i(+1) was, in r²SCAN, 0.18 eV lower with its parts further apart, which isn't counted.", "In r²SCAN, at some Fermi levels, the atoms of In_Ga–F_i are lower as another defect of charge +2, which isn't counted. There: One N lies between the sites, with 1 N at 1.38 Å, 2 Ga at 1.83 to 2.30 Å and 1 In at 2.47 Å. One F lies 0.51 Å from a 4-fold site of N, with 3 Ga at 1.99 to 2.52 Å, 1 In at 2.26 Å and 1 N at 2.42 Å. One In lies on a 4-fold site of Ga, with 4 N at 2.09 to 2.47 Å and 1 F at 2.26 Å. Of the host's other atoms, these have drawn apart: Ga–N from 1.95 to 2.72 Å. Its largest moments, in μB, are 0.64 on N and 0.17 on N.", "In_Ga–F_i(+1) has a state in which atoms of the host have joined or left their sites to take the further holes, which isn't counted. It would lie under the less positive charges for a Fermi level below 0.75 eV. The state that is given lies 0.39 eV above it.", "In r²SCAN, at some Fermi levels, the atoms of F_i are lower as another defect of charge +2, which isn't counted. There: One N lies between the sites, with 1 N at 1.38 Å and 2 Ga at 1.82 to 2.11 Å. One F lies 0.53 Å from a 4-fold site of N, with 4 Ga at 2.00 to 2.55 Å and 1 N at 2.40 Å. Those two atoms are 2.40 Å apart. Of the host's other atoms, these have drawn apart: N–Ga from 1.95 to 2.65 Å. Its largest moments, in μB, are 0.63 on N and 0.22 on N."]}, "run_times": ["search of many r²SCAN relaxations, four at a time, in the small cell, 10 runs (72 to 73 atoms): 517 to 1,410 s each on 16 vCPUs (AMD EPYC).", "r²SCAN relaxation, in the main cell, 32 runs: 49 to 376 s each on 8 vCPUs (AMD EPYC, Intel Xeon).", "HSE06 band edges, in the primitive cell (4 atoms): 11 s on 32 vCPUs (AMD EPYC).", "r²SCAN band edges, in the primitive cell, 2 runs (4 atoms): 6 to 9 s each on 32 vCPUs (AMD EPYC).", "HSE06 relaxation, in the main cell, 23 runs: 6 to 27 s each on one H100.", "r²SCAN relaxation, in the large cell: 58 s on 32 vCPUs (AMD EPYC).", "r²SCAN relaxation, in the large cell, 3 runs: 6 to 11 s each on one H100."]}